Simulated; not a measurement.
{"material": "amorphous Ga₆₃Zn₃₇ oxide", "nominal_atomic_percent": {"Ga": 27.21, "O": 56.8, "Zn": 15.98}, "how_its_cells_were_made": "The learned potential PET-MAD-S 1.6 cooled 6 melts of about 100 atoms (starting temperature 3000 to 3400 K) at 65 to 76 K/ps, with its pressure corrected to DFT's, to 45% of their starting temperature, and then to 300 K in a few ps. VASP, in r²SCAN+rVV10 without spin, then relaxed each glass's atoms and volume at 0 K. Springs kept the hot anions from pairing. So fast a quench leaves more disorder than a real glass has, and the composition may really crystallise or unmix.", "cell": "Number 4 of 6. One cell's values scatter about the glass's.", "atoms_in_the_cell": {"Ga": 28, "O": 58, "Zn": 16}, "structure": {"method": "A learned potential's quench, last relaxed in r²SCAN+rVV10 by our DFT code.", "cubic_cell_side_angstrom": 10.788, "positions_angstrom": {"Ga": [[5.68, 6.45, 4.55], [9.89, 8.36, 4.67], [6.67, 1.59, 7.75], [8.95, 3.98, 5.13], [2.93, 7.63, 5.18], [5.05, 3.63, 6.13], [8.19, 6.73, 6.59], [10.09, 0.21, 1.42], [10.15, 3.68, 7.76], [5.1, 7.7, 7.57], [4.36, 5.07, 9.09], [10.45, 7.83, 1.62], [1.52, 2.24, 2.6], [0.67, 5.56, 3.91], [2.1, 3.51, 7.55], [5.53, 6.03, 1.38], [2.91, 1.5, 5.29], [8.75, 2.36, 2.42], [7.24, 7.14, 9.73], [1.27, 3.82, 10.19], [3.33, 4.44, 3.79], [2.32, 6.44, 1.34], [4.37, 1.01, 2.54], [6.8, 9.91, 9.25], [10.66, 6.29, 10.01], [8.34, 4.86, 0.62], [7.07, 1.3, 4.63], [0.67, 6.64, 6.94]], "O": [[8.39, 0.5, 2.12], [1.94, 2.91, 0.81], [2.46, 5.92, 4.69], [4.97, 2.25, 1.31], [0.83, 2.45, 8.4], [2.39, 10.57, 9.68], [3.67, 5.3, 2.07], [3.06, 8.1, 0.95], [2.92, 3.92, 9.12], [6.92, 0.47, 10.49], [7.42, 6.17, 4.96], [3.76, 2.35, 3.84], [8.72, 8.39, 6.1], [5.89, 7.43, 0.14], [4.74, 7.5, 5.8], [10.05, 0.53, 10.42], [7.14, 5.33, 1.95], [8.47, 3.06, 0.78], [6.23, 2.23, 6.06], [2.51, 0.59, 2.19], [10.59, 10.21, 7.82], [3.01, 8.95, 3.96], [1.58, 3.95, 3.41], [5.47, 4.49, 7.69], [10.25, 7.01, 8.29], [9.71, 4.82, 3.68], [4.98, 4.71, 4.66], [5.38, 7.18, 2.92], [6.82, 7.08, 7.85], [9.59, 6.19, 0.81], [10.69, 6.74, 5.24], [8.13, 8.73, 9.71], [8.69, 4.91, 6.85], [5.06, 4.79, 10.74], [7.91, 2.87, 3.96], [7.26, 10.66, 7.65], [8.56, 0.42, 5.17], [0.97, 6.8, 2.52], [9.2, 7.97, 3.01], [0.17, 8.1, 10.63], [7.78, 5.42, 9.76], [1.31, 1.34, 4.43], [8.05, 2.6, 8.49], [10.52, 1.79, 2.38], [1.99, 7.93, 6.75], [3.28, 3.07, 6.27], [5.04, 1.53, 8.6], [5.89, 0.49, 3.56], [2.88, 0.18, 6.57], [1.57, 5.67, 10.64], [0.44, 9.65, 1.91], [0.21, 9.77, 4.96], [0.88, 4.81, 7.09], [9.95, 2.79, 6.11], [3.97, 6.81, 8.71], [4.86, 10.2, 1.44], [5.08, 9.25, 8.72], [10.37, 4.38, 9.55]], "Zn": [[5.27, 1.55, 10.45], [6.69, 10.62, 1.71], [1.55, 10.15, 3.55], [8.35, 6.22, 3.17], [10.05, 8.94, 9.17], [8.51, 1.68, 10.16], [1.31, 9.78, 6.64], [0.74, 0.64, 9.13], [4.3, 8.73, 2.53], [10.32, 1.12, 5.06], [3.72, 0.09, 8.33], [4.19, 8.17, 10.2], [2.19, 9.98, 0.71], [7.31, 4.39, 8.26], [3.75, 3.64, 0.86], [8.91, 10.2, 6.79]]}}, "density": {"method": "The volume that VASP's r²SCAN+rVV10 gave after the learned potential's quench.", "known_error": "It was 4% from the measured density (root mean square) in 45 oxide glasses and dense films.", "g_per_cm3": 5.19}, "thermal_conductivity": {"method": "Calculated by the harmonic theory of Allen and Feldman, in r²SCAN+rVV10 without spin, by our plane-wave PAW DFT code. That relaxed the cell's atoms again at its volume, to 0.003 eV/Å, and found its force constants by perturbation theory, at 500 eV and Γ. They were interpolated to 4×4×4 wavevectors, with the long-ranged forces of the Born charges. A mode's diffusivity sums its couplings to the others by the heat flux, and we gave that sum's delta function a Gaussian's standard deviation of 1 meV, which is four spacings of the lower half of the modes. The modes have Bose–Einstein statistics, and the structure is frozen at every temperature. Anharmonicity, the long free paths of sound waves, any electrons' heat and a film's interfaces are left out.", "known_error": "It usually reads low, and it failed its check on films. For about 55 bulk oxide glasses at room temperature, it gave a median 0.8 of the measured value, and 0.65 to 1.1 for eight in ten. About a quarter of those were measured as diffusivities, which we multiplied by our own heat capacities. For 19 oxide and nitride films the median was 0.8 too, but that range was 0.5 to 1.6, and it predicted the changes between one laboratory's films no better than assuming none. In–Zn and In–Ga–Zn oxides read 0.45 to 0.75, and no oxide of Hf or Zr could be checked. Other temperatures are nearly unchecked, and the cold values can be much lower still, as Si₃N₄'s was at 100 K.", "at_300_k_w_per_m_k": 0.769, "along_x_y_and_z_at_300_k_w_per_m_k": [0.745, 0.706, 0.857], "by_temperature_w_per_m_k": {"100 K": 0.456, "150 K": 0.586, "200 K": 0.67, "250 K": 0.728, "300 K": 0.769, "400 K": 0.821, "500 K": 0.849, "600 K": 0.866}}, "dielectric_response": {"method": "Perturbation theory in r²SCAN+rVV10 by our DFT code, on a shifted 2×2×2 mesh, with the ions' part from the harmonic modes at Γ. One soft mode can dominate that part in a cell.", "known_error": "These weren't themselves checked against measurements. In 356 oxide cells both constants were a median 2% above those of a method in VASP, whose static constant erred by about 25% against measured oxides. That one was 1.6 to 1.8 times too high for five of nine films with much La or Zr, and only 0.4 to 0.6 of the four highest measured constants, those of Nb₂O₅, SrTa₂O₆, LaLuO₃ and a bismuth borate.", "electronic_dielectric_constant": 3.65, "static_dielectric_constant": 11.1, "mean_born_charges_e": {"Ga": 2.87, "O": -1.96, "Zn": 2.09}}, "run_times": ["r²SCAN+rVV10 relaxation, perturbation theory with a field and Allen–Feldman sums in our DFT code (102 atoms): 567 s on 16 vCPUs (AMD EPYC)."]}